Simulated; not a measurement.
{"formula": "Hf2TaSi2", "space_group": "P4/mbm", "property": "electric field gradients and quadrupole couplings", "method": {"name": "r²SCAN", "program": "dft", "known_error": "In our tests on 74 crystals, 83 quadrupole couplings of various elements lay typically 10% from the measured ones, and within 25% four times in five, though small ones can be far off."}, "notes": ["The gradients are for atoms at rest. Vzz is the tensor's principal value of largest size. A coupling is the size of eQVzz/h, for the isotope's tabulated quadrupole moment Q (Stone, IAEA, INDC(NDS)-0833, 2021).", "Spin–orbit coupling is left out, which can move the gradients at and beside Hf and Ta. In our tests it moved some heavy elements' by next to nothing, and Bi's in Bi₂Se₃ by over half."], "caution": "Some of these results are doubtful; see the notes after them.", "structure": {"cell": {"a": 6.795, "c": 3.703}, "sites": [["Hf", "4g", 0.1751, 0.6751, 0], ["Ta", "2b", 0, 0, 0.5], ["Si", "4h", 0.3745, 0.8745, 0.5]], "relaxed_in": "r²SCAN", "starting_structure": "a calculated one, made by putting other elements into a structure from the Materials Project or the Crystallography Open Database and relaxing it with the learned potential PET-OMat"}, "values": {"sites": {"Hf": {"Vzz_1e21_V_per_m2": -11.1, "asymmetry": 0.31, "Vzz_axis": "at right angles to c", "isotope": "177Hf", "quadrupole_coupling_size_MHz": 907, "highest_NQR_line_MHz": 192}, "Ta": {"Vzz_1e21_V_per_m2": 3.22, "asymmetry": 0.0, "isotope": "181Ta", "quadrupole_coupling_size_MHz": 247, "highest_NQR_line_MHz": 52.8}, "Si": {"Vzz_1e21_V_per_m2": 1.83, "asymmetry": 0.47}}}, "ground_state": {"method": "r²SCAN", "program": "dft", "energy_above_hull_meV_per_atom": 0, "magnetic_order": "none"}, "notes_on_the_results": {"notes": ["At Ta and Si, a coarser mesh of k-points may change the gradient by up to a quarter, or by 0.04 × 10²¹ V/m² where it is small."]}, "run_times": {"this_property": ["r²SCAN single point with electric field gradients (10 atoms, 2,160 k-points): 17 s on 16 vCPUs (AMD EPYC).", "r²SCAN single point with electric field gradients (10 atoms, 1,078 k-points): 30 s on 4 vCPUs (AMD EPYC).", "Together these used 6.5 vCPU-minutes."]}}